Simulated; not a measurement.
{"formula": "Bi2GaO5", "space_group": "C2/c", "property": "surface energy and work function", "of": {"face": "(1 0 0)", "terminations": ["O, with Bi at 0.70 Å beneath it as cut", "O, with Bi at 0.11 Å beneath it as cut"]}, "method": {"name": "r²SCAN on a slab", "program": "dft", "known_error": "In our r²SCAN tests, work functions were 0.2 eV too low on average and up to 0.7 (37 faces of 16 crystals), and five elements' mean surface energies within 21% of measurement; compounds' are untested."}, "notes": ["The surface stress is rough: in our test on one face of a metal, it went from 0.8 to 1.9 N/m with the mesh and the thickness.", "The cut breaks 8.0 Bi–O (2.30 to 2.31 Å) and 2.7 Ga–O (1.84 Å) bonds per nm², besides 2.7 Bi–O (2.70 Å) contacts, for the two new faces together.", "The slab's two sides differ, so its energy and stress are their means, and any pair of numbers is in the order of the terminations.", "The slab is bare and stoichiometric. A learned potential (PET-OMat) chose its cut and starting positions, from which r²SCAN relaxed it, with its middle held. A reconstruction may have been missed, and no other thickness was tried.", "The values leave out spin–orbit coupling."], "caution": "Some of these results are doubtful; see the notes after them.", "values": {"mean_surface_energy_J_per_m2": 0.58, "work_function_eV": null, "mean_tensile_surface_stress_averaged_over_directions_N_per_m": 0.7, "outer_atoms_move_out_from_slab_middle_A": [{"O": -0.28}, {"O": 0.1}]}, "structure": {"cell": {"a": 15.566, "b": 6.98, "c": 10.801, "beta": 122.36}, "sites": [["Bi", "8f", 0.0412, 0.2323, 0.4829], ["Bi", "8f", 0.1418, 0.3858, 0.8462], ["Ga", "8f", 0.1932, 0.1028, 0.3017], ["O", "8f", 0.0082, 0.3653, 0.88], ["O", "8f", 0.0942, 0.0259, 0.1156], ["O", "8f", 0.1335, 0.3068, 0.3359], ["O", "8f", 0.1861, 0.3561, 0.6849], ["O", "8f", 0.2128, 0.0905, 0.9326]], "relaxed_in": "r²SCAN", "starting_structure": "a calculated one from the Alexandria database", "slab": {"atoms": 64, "thickness_A": 13.1, "surface_cell": {"a": 6.98, "b": 10.8, "gamma": 90.0}}}, "ground_state": {"method": "r²SCAN", "program": "dft", "energy_above_hull_meV_per_atom": 87, "magnetic_order": "none"}, "notes_on_the_results": {"notes": ["The crystal has next to no gap, but the slab has one of 0.24 eV, and its Fermi level is taken at the middle of that. So its levels are unreliable, and aren't given as values.", "Relaxing forms new Ga–O bonds of 2.00 Å in place of severed ones.", "Relaxed in a learned potential, the crystal itself gains a little by distorting, which may have lowered this surface energy by up to 0.04 J/m².", "Another cut of this face gives 0.61 J/m², as the mean of its two sides.", "Another cut of this face gives 0.59 J/m².", "The remaining notes are on the crystal's structure and ground state.", "The ground state's Fermi level lies about 0.7 eV below a gap of about 2.3 eV, with 4 holes between them for every 32 atoms.", "By the formula's charges, its Bi has a partly filled s shell, so in the real crystal those ions may split into two valences and open a gap. In our tests BaBiO₃, SrBiO₃ and BiO₂ were metals with one Bi site, but had gaps in lower forms with two."]}, "run_times": {"this_property": ["The learned potential PET-OMat, first guess at the structure, which DFT may not use (32 atoms): 10 s on 4 vCPUs (Intel Xeon).", "The learned potential PET-OMat, screening and relaxations of candidate slabs, 5 runs: from 93 s (at most 112 atoms, 1 face) to 8.5 min (at most 112 atoms, 12 faces) on 16 vCPUs, summing to 17 min.", "r²SCAN relaxation in a fixed cell, 6 runs (64 atoms, cell with vacuum): from 2.1 min (30 k-points, 7 steps) to 7.1 min (24 k-points, 14 steps) on 16 vCPUs, summing to 24 min.", "r²SCAN single point (64 atoms, 56 k-points, cell with vacuum): 6 s on one H100 GPU.", "r²SCAN single point, 9 runs: from 84 s (32 atoms, 8×8×8 k-mesh) to 4.1 min (64 atoms, 64 k-points, cell with vacuum) on 16 vCPUs, summing to 22 min.", "r²SCAN single point with band energies, 4 runs (64 atoms, cell with vacuum): from 1.7 min (40 k-points, bands at 14 k-points) to 5.2 min (64 k-points, bands at 13 k-points) on 16 vCPUs (Intel Xeon), summing to 15 min.", "Together these used 21 vCPU-hours and 6 s of an H100.", "These runs were for 6 cuts of its faces together."]}}